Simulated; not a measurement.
{"material": "amorphous SiO₂/largely crystalline HfO₂ with an oxide layer of 75% La and 25% Nb", "family": "dipole layers between amorphous silica and largely crystalline hafnia", "design": {"dopant": "Nb", "codopant": "La", "share": 75}, "added_cations_1e14_per_cm2": {"La": 5.44, "Nb": 1.81}, "method": "Learned potentials made this structure. NEP89 quenched the two films, and PET-MAD relaxed them, and then, with every mass set to 25 u, melted the middle of the stack at 5000 K, held it at 3200 K for 4.5 ps, cooled it to 1400 K in 9 ps and then to 100 K, and relaxed it. r²SCAN at 500 eV (PAW, Γ point, dipole correction) then relaxed it for up to 12 steps, towards 0.12 eV/Å. Atoms tagged 0 stayed where the potentials put them, and those tagged 2 moved as one body. The undoped stacks' and crystalline oxides' values were calculated beforehand in the DFT code, with the same PAW files. A threshold shift is the vacuum step of a blank, which is the same stack with a layer of HfO₂, less this stack's.", "check_against_measurements": "This method missed its check: for six elements, differences between mean shifts were 0.32 V off, where 0.25 was allowed and predicting no change gives 0.44. That supports a large change's direction, and not its size. The other quantities are unchecked. No measured shift was compared for Nb.", "limits": "There is no silicon channel, gate metal or fixed charge, and the layer was put at the interface by hand. The potentials have no explicit long-range electrostatics. PET-MAD's energies favour large dipoles more than r²SCAN's do, so it probably exaggerates differences between layers. The slab's free faces can set its gap. The melt's height is fixed by an assumed volume for each oxide, which the added thickness mostly repeats.", "note": "This is one small glass. Its step scatters from glass to glass by 0.6 to 1.2 V, depending on the layer, so only the mean of many is a prediction. A state's shares are as the DFT code divides it among the atoms, and another division would give other shares.", "zero_of_the_shifts": "The blank only adds HfO₂ to HfO₂, which should shift nothing, yet its vacuum step lies 0.26 ± 0.05 V from that of the stack with no layer, for an unknown cause. So the zero of these shifts is unsure by about that much, and those from the blank were mostly more negative than the measured ones.", "threshold_shift_of_all_cells_V": {"mean": -0.548, "standard_error": 0.065, "cells": 128, "mean_from_the_stack_with_no_layer": -0.283}, "r2SCAN": {"vacuum_step_hafnia_less_silica_eV": -0.699, "slab_gap_eV": 3.348, "highest_filled_state_shares": {"Si": 0.0, "O": 0.95, "Hf": 0.05, "La": 0.0, "Nb": 0.0}, "lowest_empty_state_shares": {"Si": 0.0, "O": 0.31, "Hf": 0.05, "La": 0.01, "Nb": 0.63}, "threshold_shift_V": -0.917, "largest_force_left_eV_per_angstrom": 0.07, "dopants": {"La": {"effective_coordination_number": 5.41, "oxygen_bond_angstrom": 2.45, "share_of_its_oxygens_on_Si": 0.21, "share_of_its_oxygens_on_Hf": 0.82}, "Nb": {"effective_coordination_number": 4.48, "oxygen_bond_angstrom": 1.928, "share_of_its_oxygens_on_Si": 0.0, "share_of_its_oxygens_on_Hf": 0.91}}, "Si_O_Si_bridges": 44, "oxygens_on_one_Si": 8, "O_O_bonds": 0}, "structure_from_the_learned_potentials": {"cell_angstrom": [10.5, 10.5, 29.0], "elements": "Si O Si O O O O O O Si O O O O Si Si O Si O Si O O O O Si O Si Si O O Si O O Si Si Si O O O Si O Si O O O Si Si Si Si O O O O O O O O O O O Si Si O O Si O O Si O O O O Hf O O O O O O O O O O O Hf Hf Hf O Hf O O O O O Hf Hf O O Hf O Hf O O O Hf O O O O Hf Hf O O Hf O O O O Hf Hf O O Hf Hf O O Hf O O Hf O O O Hf Hf O O O Hf O Hf O Hf O O La O La O O O La O O O O La O O O Nb O O Nb La La", "tags": "1110101011001010111000011000011000001001101011011110011011100010000111001111212221121112122211122121222212112221222121112112111221111221122122221111111111111111111111", "positions_angstrom": [[4.74, 10.153, 12.674], [2.316, 4.543, 14.288], [3.023, 8.003, 11.51], [9.895, 1.526, 6.001], [6.382, 2.713, 12.094], [2.95, 8.216, 5.279], [4.868, 0.075, 14.218], [3.954, 6.67, 8.704], [0.083, 1.026, 10.329], [10.244, 1.373, 11.904], [7.539, 0.433, 5.232], [5.524, 9.154, 5.204], [1.418, 7.583, 11.597], [8.316, 4.594, 7.644], [6.831, 8.882, 10.69], [4.426, 3.384, 8.527], [4.33, 1.025, 11.885], [7.234, 4.492, 8.794], [1.893, 2.836, 10.231], [0.412, 2.685, 6.544], [1.203, 8.597, 7.19], [1.874, 0.763, 8.168], [1.94, 2.366, 6.127], [7.432, 5.901, 9.589], [8.201, 6.186, 10.978], [10.326, 4.081, 5.979], [7.068, 9.426, 5.674], [8.041, 10.284, 8.274], [0.317, 2.795, 8.173], [5.796, 8.266, 9.624], [9.163, 10.418, 14.338], [9.375, 7.399, 7.224], [2.1, 6.208, 6.773], [9.219, 7.242, 5.607], [4.06, 9.236, 5.933], [2.875, 1.327, 6.978], [9.756, 8.983, 14.851], [3.12, 4.274, 8.198], [8.546, 5.795, 5.282], [7.737, 3.362, 11.484], [4.667, 5.07, 16.091], [1.636, 7.568, 6.0], [7.775, 7.705, 11.352], [5.764, 4.244, 8.173], [7.635, 3.347, 9.872], [4.809, 2.554, 11.604], [8.265, 1.59, 6.109], [4.347, 8.203, 8.931], [0.577, 6.965, 10.36], [4.692, 2.946, 10.058], [7.675, 10.0, 9.836], [0.289, 7.352, 5.074], [3.415, 0.221, 5.934], [9.86, 6.045, 10.963], [2.985, 7.389, 15.388], [9.588, 9.929, 7.938], [7.773, 4.954, 11.978], [3.268, 8.706, 10.044], [1.03, 1.977, 12.695], [7.849, 1.303, 7.688], [10.303, 8.498, 7.988], [2.657, 5.803, 8.248], [1.507, 5.994, 9.434], [7.112, 9.356, 7.306], [8.732, 4.411, 6.1], [4.313, 8.902, 7.484], [8.168, 8.371, 5.072], [1.093, 1.835, 9.263], [3.444, 9.155, 12.582], [10.42, 8.149, 9.537], [4.19, 2.051, 7.624], [7.878, 3.098, 5.608], [9.622, 1.669, 19.801], [4.492, 5.744, 20.374], [4.008, 6.77, 18.263], [3.308, 3.572, 19.291], [0.834, 4.337, 23.926], [6.12, 0.761, 18.195], [4.335, 4.337, 23.927], [0.835, 9.586, 23.927], [9.587, 1.928, 21.917], [0.931, 9.025, 17.413], [0.815, 0.483, 20.321], [7.835, 9.585, 23.926], [1.171, 8.284, 15.626], [4.705, 7.349, 16.509], [7.774, 9.683, 18.58], [4.336, 9.586, 23.927], [5.977, 6.81, 19.57], [6.086, 9.903, 22.107], [6.084, 1.93, 21.918], [9.586, 9.903, 22.106], [9.006, 8.229, 18.949], [1.427, 2.507, 16.169], [8.857, 3.132, 15.487], [2.584, 8.435, 23.498], [4.332, 7.146, 23.864], [0.09, 6.573, 15.677], [9.586, 3.186, 23.5], [10.102, 4.072, 14.3], [4.336, 5.771, 22.397], [7.838, 4.336, 23.928], [7.838, 7.144, 23.867], [4.337, 1.896, 23.874], [0.971, 4.675, 15.815], [2.585, 4.655, 22.108], [9.723, 1.141, 15.32], [9.557, 0.532, 18.137], [9.586, 4.65, 22.104], [6.086, 3.186, 23.5], [9.586, 8.435, 23.498], [0.572, 2.994, 19.486], [0.836, 7.144, 23.871], [4.337, 0.524, 22.401], [2.58, 7.181, 21.913], [3.089, 8.954, 19.473], [0.836, 1.895, 23.873], [9.646, 0.148, 12.768], [6.188, 0.35, 15.82], [0.822, 0.686, 16.841], [2.587, 1.933, 21.919], [4.363, 0.962, 20.152], [2.762, 5.457, 19.21], [2.586, 3.188, 23.502], [1.646, 5.284, 17.592], [6.559, 6.798, 17.582], [2.381, 1.976, 19.763], [6.087, 4.653, 22.109], [6.086, 7.179, 21.915], [6.329, 2.107, 19.686], [8.16, 3.042, 19.618], [0.986, 6.026, 20.166], [5.917, 3.576, 18.342], [7.837, 0.521, 22.4], [0.835, 5.773, 22.397], [7.364, 9.378, 16.684], [5.912, 8.888, 19.337], [7.836, 1.894, 23.869], [0.837, 0.523, 22.4], [7.639, 5.871, 20.206], [7.838, 5.77, 22.398], [9.589, 7.178, 21.915], [6.086, 8.436, 23.497], [2.587, 9.907, 22.11], [7.552, 10.494, 14.361], [8.041, 7.204, 15.751], [7.27, 4.503, 15.498], [9.528, 5.036, 19.137], [9.101, 2.603, 11.914], [9.68, 4.021, 16.983], [3.767, 6.627, 11.829], [0.658, 8.531, 19.755], [6.034, 9.529, 11.931], [7.208, 2.063, 16.142], [7.792, 0.567, 20.24], [4.741, 2.201, 15.843], [2.834, 1.805, 14.436], [3.887, 3.482, 12.546], [1.706, 10.338, 15.281], [5.922, 7.211, 14.873], [5.803, 3.634, 16.493], [4.619, 9.444, 16.876], [2.586, 0.781, 18.127], [4.279, 10.005, 18.708], [4.432, 5.64, 13.759], [1.43, 4.134, 12.069]]}, "structure_after_r2SCAN": {"cell_angstrom": [10.5, 10.5, 29.0], "elements": "Si O Si O O O O O O Si O O O O Si Si O Si O Si O O O O Si O Si Si O O Si O O Si Si Si O O O Si O Si O O O Si Si Si Si O O O O O O O O O O O Si Si O O Si O O Si O O O O Hf O O O O O O O O O O O Hf Hf Hf O Hf O O O O O Hf Hf O O Hf O Hf O O O Hf O O O O Hf Hf O O Hf O O O O Hf Hf O O Hf Hf O O Hf O O Hf O O O Hf Hf O O O Hf O Hf O Hf O O La O La O O O La O O O O La O O O Nb O O Nb La La", "tags": "1110101011001010111000011000011000001001101011011110011011100010000111001111212221121112122211122121222212112221222121112112111221111221122122221111111111111111111111", "positions_angstrom": [[4.774, 10.097, 12.617], [2.378, 4.537, 14.162], [3.052, 7.997, 11.464], [9.895, 1.526, 6.001], [6.441, 2.626, 12.04], [2.95, 8.216, 5.279], [4.932, 0.048, 14.14], [3.954, 6.67, 8.704], [0.098, 0.972, 10.256], [10.29, 1.292, 11.832], [7.539, 0.433, 5.232], [5.524, 9.154, 5.204], [1.454, 7.551, 11.58], [8.316, 4.594, 7.644], [6.858, 8.835, 10.662], [4.426, 3.384, 8.527], [4.385, 0.946, 11.777], [7.235, 4.468, 8.787], [1.874, 2.837, 10.226], [0.412, 2.685, 6.544], [1.203, 8.597, 7.19], [1.874, 0.763, 8.168], [1.94, 2.366, 6.127], [7.426, 5.869, 9.587], [8.225, 6.139, 10.956], [10.326, 4.081, 5.979], [7.068, 9.426, 5.674], [8.041, 10.284, 8.274], [0.317, 2.795, 8.173], [5.82, 8.233, 9.593], [9.24, 10.352, 14.212], [9.375, 7.399, 7.224], [2.1, 6.208, 6.773], [9.219, 7.242, 5.607], [4.06, 9.236, 5.933], [2.875, 1.327, 6.978], [9.855, 8.924, 14.715], [3.12, 4.274, 8.198], [8.546, 5.795, 5.282], [7.784, 3.298, 11.44], [4.79, 5.028, 15.928], [1.636, 7.568, 6.0], [7.811, 7.661, 11.322], [5.764, 4.244, 8.173], [7.665, 3.307, 9.832], [4.861, 2.483, 11.566], [8.265, 1.59, 6.109], [4.361, 8.197, 8.924], [0.591, 6.957, 10.349], [4.712, 2.936, 10.042], [7.684, 9.98, 9.83], [0.289, 7.352, 5.074], [3.415, 0.221, 5.934], [9.883, 6.02, 10.948], [3.105, 7.342, 15.217], [9.588, 9.929, 7.938], [7.816, 4.89, 11.944], [3.275, 8.735, 10.011], [1.066, 1.876, 12.639], [7.849, 1.303, 7.688], [10.303, 8.498, 7.988], [2.657, 5.803, 8.248], [1.498, 5.994, 9.407], [7.112, 9.356, 7.306], [8.732, 4.411, 6.1], [4.313, 8.902, 7.484], [8.168, 8.371, 5.072], [1.104, 1.833, 9.251], [3.453, 9.133, 12.554], [10.425, 8.144, 9.537], [4.19, 2.051, 7.624], [7.878, 3.098, 5.608], [9.796, 1.645, 19.61], [4.684, 5.713, 20.173], [4.128, 6.734, 18.065], [3.471, 3.549, 19.076], [1.024, 4.332, 23.728], [6.29, 0.726, 17.998], [4.526, 4.332, 23.728], [1.025, 9.581, 23.728], [9.777, 1.923, 21.718], [1.079, 8.955, 17.256], [0.996, 0.465, 20.124], [8.025, 9.58, 23.727], [1.295, 8.239, 15.461], [4.829, 7.313, 16.323], [7.954, 9.648, 18.396], [4.527, 9.581, 23.728], [6.163, 6.772, 19.373], [6.276, 9.898, 21.908], [6.274, 1.925, 21.718], [9.777, 9.898, 21.907], [9.154, 8.171, 18.774], [1.51, 2.465, 16.03], [8.972, 3.09, 15.292], [2.775, 8.43, 23.299], [4.522, 7.141, 23.666], [0.199, 6.528, 15.514], [9.776, 3.181, 23.3], [10.233, 4.028, 14.093], [4.526, 5.766, 22.198], [8.028, 4.331, 23.728], [8.028, 7.139, 23.668], [4.527, 1.891, 23.675], [1.073, 4.644, 15.709], [2.775, 4.65, 21.91], [9.821, 1.083, 15.158], [9.709, 0.474, 17.958], [9.777, 4.645, 21.906], [6.276, 3.18, 23.301], [9.777, 8.43, 23.299], [0.747, 2.947, 19.261], [1.026, 7.139, 23.672], [4.527, 0.519, 22.202], [2.77, 7.176, 21.714], [3.257, 8.906, 19.297], [1.027, 1.89, 23.674], [9.686, 0.04, 12.63], [6.308, 0.316, 15.696], [0.956, 0.626, 16.695], [2.778, 1.928, 21.72], [4.543, 0.931, 19.959], [2.936, 5.436, 19.044], [2.776, 3.182, 23.303], [1.761, 5.253, 17.456], [6.694, 6.734, 17.385], [2.565, 1.946, 19.554], [6.277, 4.648, 21.91], [6.277, 7.174, 21.716], [6.51, 2.077, 19.486], [8.338, 3.011, 19.424], [1.158, 6.015, 19.989], [6.09, 3.554, 18.162], [8.027, 0.516, 22.201], [1.025, 5.768, 22.198], [7.498, 9.318, 16.524], [6.092, 8.848, 19.156], [8.026, 1.889, 23.67], [1.027, 0.518, 22.201], [7.817, 5.848, 20.019], [8.028, 5.765, 22.199], [9.779, 7.173, 21.716], [6.276, 8.431, 23.298], [2.777, 9.902, 21.911], [7.632, 10.445, 14.223], [8.16, 7.13, 15.557], [7.394, 4.446, 15.259], [9.709, 5.016, 18.964], [9.155, 2.545, 11.859], [9.772, 4.015, 16.783], [3.849, 6.642, 11.703], [0.801, 8.501, 19.609], [6.063, 9.441, 11.914], [7.34, 2.038, 15.967], [7.968, 0.54, 20.046], [4.862, 2.165, 15.727], [2.951, 1.765, 14.315], [3.965, 3.384, 12.544], [1.799, 10.281, 15.124], [6.021, 7.15, 14.672], [5.941, 3.601, 16.315], [4.765, 9.395, 16.717], [2.752, 0.74, 17.932], [4.453, 9.952, 18.55], [4.506, 5.588, 13.604], [1.286, 4.102, 12.112]]}, "run_times": ["melt and quench of 2 cells with the learned potential PET-MAD, 64 runs (166 atoms): 2,450 to 6,468 s each on 4 vCPUs (AMD EPYC, Intel Xeon).", "r²SCAN relaxation, 128 runs (166 atoms): 124 to 1,191 s each on 16 vCPUs (AMD EPYC, Intel Xeon).", "HSE06 single point, 4 runs (166 atoms): 526 to 824 s each on 16 vCPUs (AMD EPYC, Intel Xeon)."]}